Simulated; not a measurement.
{"formula": "ZnIn2S4", "space_group": "Fd-3m", "property": "point defect", "of": {"defect": "In on Zn's site"}, "method": {"name": "r²SCAN supercell at one k-point, searched from several starting structures in PBEsol, corrected for its size, and set against HSE06's band edges", "program": "VASP 6.6.1, with our DFT code for the band edges and the permittivity, and pydefect 0.10.1 for the correction"}, "notes": ["Charges from +1 to −1 were calculated, in a supercell of 56 atoms whose images lie 10.6 Å apart. There, at one mean-value k-point, away from Γ, VASP relaxed twelve defect structures with PBEsol, and then, with r²SCAN, the best at each charge that the defect held. A relaxation stops, often at its first step in the second functional, once it is predicted to gain under 4 meV more in the first or 8 meV in the second, and that gain is counted. One that runs out of steps may have up to 50 meV left. The size correction (after Kumagai and Oba) uses a static permittivity of 13.0.", "Only the nearest neighbours are listed, so longer bonds may be left out.", "The remaining notes are on the crystal's structure and ground state.", "The gap in r²SCAN is typically 20 to 30% too narrow, by our tests."], "values": {"host_band_gap_eV": 2.36, "stable_charges": [1, 0], "transition_levels": [{"charges": "+1/0", "above_valence_band_eV": 2.35, "below_conduction_band_eV": 0.01, "kind": "shallow donor"}], "formation_energy_with_fermi_level_at_valence_band_top_eV": {"+1": -1.82, "0": 0.53, "-1": 2.92}, "formation_energy_with_fermi_level_in_mid_gap_eV": -0.64, "growth_for_these_energies": {"favours_the_defect": "most", "chemical_potentials_from_elements_at_0_K_eV": {"In": -0.38, "Zn": -0.94}, "in_equilibrium_with": ["solid ZnS from the Materials Project", "solid InS from the Materials Project"]}, "opposite_growth": {"chemical_potentials_from_elements_at_0_K_eV": {"In": -1.92, "Zn": -1.96}, "in_equilibrium_with": ["elemental S", "solid In₂S₃ from the Materials Project", "solid ZnS from the Materials Project"], "adds_to_formation_energy_eV": 0.51}}, "structure": {"origin_choice": 2, "cell": {"a": 10.641}, "sites": [["Zn", "8a", 0.125, 0.125, 0.125], ["In", "16d", 0.5, 0.5, 0.5], ["S", "32e", 0.254, 0.254, 0.254]], "relaxed_in": "r²SCAN", "starting_structure": "a calculated one from the Materials Project"}, "ground_state": {"method": "r²SCAN", "program": "our DFT code", "energy_above_hull_meV_per_atom": 0, "magnetic_order": "none"}, "notes_on_the_results": {"notes": ["Aligned by the mean electrostatic potential, HSE06's valence-band top lies 0.37 eV below r²SCAN's, and its conduction-band bottom 0.12 eV above r²SCAN's, whose gap is 1.87 eV with the supercell's settings. Unless it is said below, a deep level stays put while those edges move, so its depth changes by that edge's shift.", "The level (+1/0) is shallow: no deeper state of its electron was found by a search that began in PBEsol, and a hydrogen-like model with a calculated band mass of 0.16 free-electron masses binds it by roughly 0.013 eV. No negative state was found to be stable in the gap (though the crossing (+1/−1) lies only 0.01 eV inside the conduction band).", "At a charge of +1, it has 4 S at 2.46 Å, where Zn had 4 S at 2.38 Å.", "At a charge of −1 it or the atoms near it can rearrange, but the best such structure that was found misses being stable by 0.02 eV where it comes nearest: it has 6 S at 2.60 to 3.03 Å and 1 Zn at 3.03 Å, where Zn had 4 S at 2.38 Å (of which 1 S is now 4.08 Å away), and lies 1.7 Å off the site.", "With the Fermi level less than 1.82 eV above the valence-band top its energy is below zero, so it would form until it had pushed the Fermi level back."], "on_the_method": {"known_error": "This sort of defect wasn't checked systematically, but donors' levels deeper than 0.1 eV were 0.4 eV from measured ones on average, and anion vacancies' 0.6 eV; formation energies were 0.5 eV off for Schottky and Frenkel pairs, nearly all in halides, and a like calculation of neutral oxygen vacancies was 0.8 eV off."}}, "run_times": {"this_property": ["Our DFT code, r²SCAN single point (14 atoms, 3×3×3 k-mesh): 7 s on 4 vCPUs (Intel Xeon).", "Our DFT code, HSE06 single point with band energies (14 atoms, 3×3×3 k-mesh, bands at 1 k-point): 37 s on 16 vCPUs (Intel Xeon).", "Our DFT code, r²SCAN single point with band energies (14 atoms, 4×4×4 k-mesh, bands at 4 k-points): 8 s on 4 vCPUs (Intel Xeon).", "Our DFT code, r²SCAN DFPT Γ-point phonons, permittivity and Born charges with their ground state (14 atoms, 4×4×4 k-mesh, further k-points of its own for the field's response): 37 s on 16 vCPUs (AMD EPYC).", "pydefect, finite-size charge corrections, 11 runs: 2 to 3 s each on 4 vCPUs, summing to 29 s.", "Its runs, timed or not, include those on the perfect crystal, and any on an element, but not those behind its hull of competing phases."]}}